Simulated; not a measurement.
{"formula": "MnF2", "space_group": "P4_2/mnm", "property": "sound speeds, the Debye temperature, and rough estimates of the thermal conductivity", "method": {"name": "Christoffel's equation for sound, starting from the crystal as relaxed in revPBE", "program": "dft", "run_in": "revPBE", "by_quantity": ["Debye temperature, longitudinal speed of sound, transverse speed of sound: revPBE, from the elastic constants"], "in_general": "The elastic constants, from strained cells in the ground state's own method, give the speeds and the Debye temperature. Cahill's model gives the conductivity of a glass, and Slack's formula a rough one for the crystal, with no scattering calculated and the anharmonicity guessed from Poisson's ratio. In our test on 51 measured crystals, with r²SCAN's elastic constants, Slack's was typically off by a factor of 2.6, either way. The ground state's own program gives the stresses. Our own scripts fit the elastic constants to them, and apply the published formulas."}, "structure": {"cell": {"a": 5.009, "c": 3.352}, "sites": [["Mn", "2a", 0, 0, 0], ["F", "4f", 0.3042, 0.3042, 0]], "relaxed_in": "revPBE", "starting_structure": "a measured one from the Crystallography Open Database"}, "values": {"longitudinal_sound_speed_of_a_polycrystal_in_km/s": 5.46, "shear_sound_speed_of_a_polycrystal_in_km/s": 2.69, "Debye_mean_of_the_sound_speeds_in_km/s": 2.95, "highest_sound_speed_in_any_direction_in_km/s": 6.17, "lowest_sound_speed_in_any_direction_in_km/s": 1.81, "acoustic_impedance_of_a_polycrystal_in_MRayl": 20.1, "Debye_temperature_from_the_elastic_constants_in_K": 364, "least_lattice_thermal_conductivity_at_300_K_by_Cahill's_model_in_W/(m_K)": 0.92, "lattice_thermal_conductivity_at_300_K_by_Slack's_formula_in_W/(m_K)": 2.6}, "notes_on_the_results": {"notes": ["Sound, from the elastic constants by the DFT code's revPBE: in a polycrystal 5.46 km/s lengthwise and 2.69 in shear, from a bulk modulus of 74.2 GPa, a shear modulus of 26.5 GPa and a density of 3.67 g/cm³. Its acoustic impedance is 20.1 MRayl.", "The three waves' speeds in km/s are 4.87, 3.91 and 2.60 along a; 6.17, 2.60 and 2.60 along c. Over all directions they range from 1.81 to 6.17.", "Debye temperature: 364 K, from a mean speed of 2.95 km/s, which is over the single crystal's directions and weights the slowest waves most.", "Cahill's model gives 0.92 W/(m K) at 300 K for the conductivity that its lattice would have as a glass, which is roughly the least that it could have.", "Slack's formula gives 2.6 W/(m K) at 300 K, for 6 atoms in the primitive cell and a Grüneisen parameter of 2.05, which is only guessed from Poisson's ratio, 0.34. No scattering of phonons was calculated."]}, "run_times": {"this_calculation": ["revPBE relaxation in a fixed cell for the elastic constants, 2 runs (6 atoms, 192 k-points, spin-polarised, 3 steps): 21 to 31 s each on 16 vCPUs (Intel Xeon).", "revPBE relaxation in a fixed cell for the elastic constants, 3 runs (6 atoms, 192 k-points, spin-polarised): from 7 s (1 step) to 15 s (4 steps) on 4 vCPUs (Intel Xeon), summing to 34 s.", "Together these used 16 vCPU-minutes."]}}